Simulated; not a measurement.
{"formula": "Pb4SnS5", "space_group": "I4/mmm", "property": "relaxed structure and formation energy", "method": {"name": "r²SCAN+rVV10", "program": "dft", "known_error": "On compounds with a large volume per atom in our tests, it missed measured formation enthalpies by 0.06 eV per atom and volumes by 1.7% on average. Its competing phases and elements may have used any of our builds. Put on one zero, their energies agreed within 0.13 meV per atom in nine of ten, but about one magnetic run in fifty ended in another state."}, "notes": ["A learned potential took the relaxation's first steps, and DFT finished it. No distortion of lower symmetry was looked for, except any that an order of spins or orbitals brings, so the crystal may be unstable against one.", "The values with spin–orbit coupling rest on a further run, with no atom moved. All the others leave it out. In our tests on four compounds of Pb, formation energies lay 0.12 eV per atom below measured enthalpies on average without the coupling, and 0.03 below with it.", "The hull is built from a list of measured and predicted phases of these elements, in the same method. Most of those were relaxed by a learned potential and then loosely by DFT, which in a few left the potential's cell as it was.", "Without spin–orbit coupling, which lowers free atoms of Tl, Pb, Bi and Po, the cohesive energy is too high.", "A label such as Pb1 counts that element's sites, in the structure's order.", "The formation energy is relative to fcc Pb, grey Sn and orthorhombic S₈.", "Our list of phases has no other structure of this formula, so none was compared.", "The relaxed crystal is itself among the listed phases, one from the Materials Project.", "Its two gaps alone don't show whether spin–orbit coupling has inverted the bands.", "Without spin–orbit coupling, the gap in r²SCAN+rVV10 of a compound of Pb, Bi or Po can be far wider than the real one, as it is in PbTe and Bi₂Te₃."], "caution": "Some of these results are doubtful; see the notes after them.", "values": {"formation_energy_eV_per_atom": -0.619, "energy_above_hull_meV_per_atom": 22, "cohesive_energy_eV_per_atom": 3.75, "band_gap_eV": 0.17, "gap_is_direct": true, "least_direct_gap_eV": 0.17, "density_g_per_cm3": 7.12, "volume_Å3_per_atom": 25.84, "magnetic_order": "none", "formation_energy_with_spin_orbit_eV_per_atom": -0.523, "band_gap_with_spin_orbit_eV": 0.17, "least_direct_gap_with_spin_orbit_eV": 0.17, "dimensions_of_bonding": 3, "is_polar": false, "nearest_neighbours_Å": {"Sn–S": 2.89, "Pb–S": 2.93}, "neighbours": {"Pb1": "6 S (1 at 2.95, 4 at 2.96 and 1 at 3.01 Å) [PbS₆ octahedron]", "Pb2": "6 S (1 at 2.93, 4 at 2.96 and 1 at 3.00 Å) [PbS₆ octahedron]", "Sn": "6 S (2 at 2.89 and 4 at 2.96 Å) [SnS₆ octahedron]", "S1": "2 Pb at 2.93 Å and 4 Sn at 2.96 Å", "S2": "1 Sn at 2.89 Å and 5 Pb (4 at 2.96 and 1 at 3.01 Å)", "S3": "6 Pb (1 at 2.95, 4 at 2.96 and 1 at 3.00 Å)"}, "lowest_mixture_of_other_formulas": [{"formula": "PbS", "space_group": "Fm-3m", "share_of_atoms": 0.6, "formation_energy_eV_per_atom": -0.671, "structure_is_from": "the Materials Project"}, {"formula": "PbSnS2", "space_group": "Pmc2_1", "share_of_atoms": 0.4, "formation_energy_eV_per_atom": -0.598, "structure_is_from": "the Materials Project"}], "energy_above_that_mixture_meV_per_atom": 22}, "measured": ["Measured on Pb0.8Sn0.2S (alloy, Pnma): band gap 1.22 eV (295 K, diffuse reflectance)."], "structure": {"cell": {"a": 4.181, "c": 29.56}, "sites": [["Pb", "4e", 0, 0, 0.1997], ["Pb", "4e", 0, 0, 0.4008], ["Sn", "2a", 0, 0, 0], ["S", "2b", 0, 0, 0.5], ["S", "4e", 0, 0, 0.0977], ["S", "4e", 0, 0, 0.2995]], "relaxed_in": "r²SCAN+rVV10", "before_relaxation": {"source": "a calculated one from the Materials Project", "space_group": "I4/mmm", "cell": {"a": 4.208, "c": 30.087}, "sites": [["Pb", "4e", 0, 0, 0.1998], ["Pb", "4e", 0, 0, 0.4005], ["Sn", "2a", 0, 0, 0], ["S", "2b", 0, 0, 0.5], ["S", "4e", 0, 0, 0.0987], ["S", "4e", 0, 0, 0.2999]]}}, "notes_on_the_results": {"notes": ["With a gap as narrow as this crystal's, r²SCAN+rVV10 can put the wrong valley lowest, as it does in Ge.", "Through its 6 S, Pb1 shares edges with 12 Pb, and corners with 5 Pb (Pb–S–Pb 179 to 180°) and 1 Sn. Through its 6 S, Pb2 shares edges with 8 Pb and 4 Sn, and corners with 6 Pb (Pb–S–Pb 178 to 180°). Through its 6 S, Sn shares edges with 8 Pb and 4 Sn, and corners with 2 Pb and 4 Sn (Sn–S–Sn 180°).", "No moments survive from a start with parallel spins.", "The band gap is direct, at the zone-boundary point k = (0.5, 0, 0.5). Here k is in the reciprocal axes of the conventional cell."]}, "run_times": {"relaxation_and_ground_state": ["The learned potential PET-MAD, first guess at the structure, which DFT may not use (10 atoms): 11 s on 4 vCPUs (AMD EPYC).", "r²SCAN+rVV10 single point, 2 runs (10 atoms, 49 k-points): 6 s and 23 s (spin-polarised) on 4 vCPUs.", "r²SCAN+rVV10 relaxation, 3 runs (10 atoms): from 16 s (49 k-points, 5 steps) to 18 s (81 k-points, 4 steps) on 4 vCPUs (Intel Xeon), summing to 50 s.", "r²SCAN+rVV10 single point with band energies, 3 runs (10 atoms, 128 k-points): from 10 s (bands at 17 k-points) to 59 s (bands at 75 k-points) on 4 vCPUs, summing to 79 s.", "r²SCAN+rVV10+SOC single point with band energies (10 atoms, 49 k-points, bands at 10 k-points): 30 s on 4 vCPUs (Intel Xeon Platinum 8488C).", "r²SCAN+rVV10+SOC single point with band energies (10 atoms, 49 k-points, with a search for the band edges over many further k-points): 9 s on 16 vCPUs (AMD EPYC).", "Together these used 16 vCPU-minutes."]}}